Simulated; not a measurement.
{"series": "the vacancy at site 64 in a stack of SiO₂ on Si(001) (model 3), and in stacks of the same bonding, by the stack's biaxial strain", "what_changes": "the stack's biaxial strain", "about": "These values are gathered from the members' own records, and the series may have further members that aren't given here. A pair of members is compared in the methods that have both. The methods disagree on it if two put it in opposite orders, each by more than any stated margin, and it's otherwise too close to tell if one is within that margin. Signs are counted likewise. A percentage is null where the mean size is within the margin. Agreement between methods doesn't show that they're right.", "quantities": [{"quantity": "the level +2/+1, in eV over the valence edge that each member names", "methods_and_checks": [{"for": ["-1.5%: a vacancy of Si, 7.7 Å into the Si from interface 1, squeezed Si(001) under SiO₂ (at Si64, which was bonded to four Si), from the valence edge of Si"], "about": "Plane-wave PAW DFT, with waves that fade out about a cutoff of 510 eV and end at 561, the one k-point (¼, ¼, ¼) and 0.01 eV of Gaussian smearing. The meta-GGA r²SCAN and the screened hybrid HSE06 each relaxed all the atoms, at a fixed lattice. Each cell is a periodic stack of 200 to 350 atoms or so, and a charge's images are corrected for in a model of layered dielectrics. Each charge has the lowest form that a search found near that site with the charge kept at the defect. Where a level lies outside the stack's gap, one of its charges is only metastable, and may lie several eV over a form that gives its carrier to the bands. A layer's band edges are calculated apart, in the same functional on a k-mesh, and lined up by the potential at its inner atoms. They are the bulk material's, and lack a thin layer's confinement, though a monolayer's are those of the lone sheet. A crystal's have r²SCAN's shift from spin–orbit coupling, which nothing else has, and a glass's lie in the tails of its bands. Against 10 measured levels of dangling bonds at Si and SiC under SiO₂, HSE06 was 0.58 eV off on average (28% of the gap). That failed our check, as it did no better between like cases than predicting no change. On Si its +1/0 levels were on average 0.31 eV too low (28%), and its 0/−1 levels 0.13 eV too high (12%). On SiC those of a C adatom over a second-layer C, which may not be the measured centre, were 2.01 eV too high (62%). Against 46 measured levels of main-group defects in bulk crystals, placed in the middle of such stacks' channels, HSE06 gave a value for 43, and was 0.13 eV off on average (7% of the gap). That missed our marks, but beat predicting no change between like cases. Against 24 measured levels of transition metals placed likewise, HSE06 was 0.18 eV off on average (13% of the gap). That passed our check. Against 9 measured levels in insulators, which are less surely assigned, HSE06 gave a value for 7, and was 0.54 eV off on average (8% of the insulator's calculated gap), mostly too low. That missed our marks, but beat predicting no change between like cases. Against 36 measured valence offsets at insulators, HSE06 was 0.73 eV off on average (36% of their size), mostly too low. That missed our marks, but beat predicting no change between like cases. HSE06's isotropic hyperfine couplings were a median of 22% from 9 measured ones. That missed our marks, but beat predicting no change between like cases. On SiO₂ on squeezed Si(001): The disorder of so small a cell leaves a built-in field of about 0.5 V/nm in the film, in HSE06, which shifts its levels with depth."}, {"for": ["0%: a vacancy of Si, 7.6 Å into the Si from interface 1, Si(001) under SiO₂ (at Si64, which was bonded to four Si), from the valence edge of Si"], "about": "Plane-wave PAW DFT, with waves that fade out about a cutoff of 510 eV and end at 561, the one k-point (¼, ¼, ¼) and 0.01 eV of Gaussian smearing. The meta-GGA r²SCAN and the screened hybrid HSE06 each relaxed all the atoms, at a fixed lattice. Each cell is a periodic stack of 200 to 350 atoms or so, and a charge's images are corrected for in a model of layered dielectrics. Each charge has the lowest form that a search found near that site with the charge kept at the defect. Where a level lies outside the stack's gap, one of its charges is only metastable, and may lie several eV over a form that gives its carrier to the bands. A layer's band edges are calculated apart, in the same functional on a k-mesh, and lined up by the potential at its inner atoms. They are the bulk material's, and lack a thin layer's confinement, though a monolayer's are those of the lone sheet. A crystal's have r²SCAN's shift from spin–orbit coupling, which nothing else has, and a glass's lie in the tails of its bands. Against 10 measured levels of dangling bonds at Si and SiC under SiO₂, HSE06 was 0.58 eV off on average (28% of the gap). That failed our check, as it did no better between like cases than predicting no change. On Si its +1/0 levels were on average 0.31 eV too low (28%), and its 0/−1 levels 0.13 eV too high (12%). On SiC those of a C adatom over a second-layer C, which may not be the measured centre, were 2.01 eV too high (62%). Against 46 measured levels of main-group defects in bulk crystals, placed in the middle of such stacks' channels, HSE06 gave a value for 43, and was 0.13 eV off on average (7% of the gap). That missed our marks, but beat predicting no change between like cases. Against 24 measured levels of transition metals placed likewise, HSE06 was 0.18 eV off on average (13% of the gap). That passed our check. Against 9 measured levels in insulators, which are less surely assigned, HSE06 gave a value for 7, and was 0.54 eV off on average (8% of the insulator's calculated gap), mostly too low. That missed our marks, but beat predicting no change between like cases. Against 36 measured valence offsets at insulators, HSE06 was 0.73 eV off on average (36% of their size), mostly too low. That missed our marks, but beat predicting no change between like cases. HSE06's isotropic hyperfine couplings were a median of 22% from 9 measured ones. That missed our marks, but beat predicting no change between like cases. On SiO₂ on Si(001) (model 3): The disorder of so small a cell leaves a built-in field of about 0.5 V/nm in the film, in HSE06, which shifts its levels with depth."}, {"for": ["+1.5%: a vacancy of Si, 7.6 Å into the Si from interface 1, stretched Si(001) under SiO₂ (at Si64, which was bonded to four Si), from the valence edge of Si"], "about": "Plane-wave PAW DFT, with waves that fade out about a cutoff of 510 eV and end at 561, the one k-point (¼, ¼, ¼) and 0.01 eV of Gaussian smearing. The meta-GGA r²SCAN and the screened hybrid HSE06 each relaxed all the atoms, at a fixed lattice. Each cell is a periodic stack of 200 to 350 atoms or so, and a charge's images are corrected for in a model of layered dielectrics. Each charge has the lowest form that a search found near that site with the charge kept at the defect. Where a level lies outside the stack's gap, one of its charges is only metastable, and may lie several eV over a form that gives its carrier to the bands. A layer's band edges are calculated apart, in the same functional on a k-mesh, and lined up by the potential at its inner atoms. They are the bulk material's, and lack a thin layer's confinement, though a monolayer's are those of the lone sheet. A crystal's have r²SCAN's shift from spin–orbit coupling, which nothing else has, and a glass's lie in the tails of its bands. Against 10 measured levels of dangling bonds at Si and SiC under SiO₂, HSE06 was 0.58 eV off on average (28% of the gap). That failed our check, as it did no better between like cases than predicting no change. On Si its +1/0 levels were on average 0.31 eV too low (28%), and its 0/−1 levels 0.13 eV too high (12%). On SiC those of a C adatom over a second-layer C, which may not be the measured centre, were 2.01 eV too high (62%). Against 46 measured levels of main-group defects in bulk crystals, placed in the middle of such stacks' channels, HSE06 gave a value for 43, and was 0.13 eV off on average (7% of the gap). That missed our marks, but beat predicting no change between like cases. Against 24 measured levels of transition metals placed likewise, HSE06 was 0.18 eV off on average (13% of the gap). That passed our check. Against 9 measured levels in insulators, which are less surely assigned, HSE06 gave a value for 7, and was 0.54 eV off on average (8% of the insulator's calculated gap), mostly too low. That missed our marks, but beat predicting no change between like cases. Against 36 measured valence offsets at insulators, HSE06 was 0.73 eV off on average (36% of their size), mostly too low. That missed our marks, but beat predicting no change between like cases. HSE06's isotropic hyperfine couplings were a median of 22% from 9 measured ones. That missed our marks, but beat predicting no change between like cases. On SiO₂ on stretched Si(001): The disorder of so small a cell leaves a built-in field of about 0.5 V/nm in the film, in HSE06, which shifts its levels with depth."}], "members": [{"member": "-1.5%: a vacancy of Si, 7.7 Å into the Si from interface 1, squeezed Si(001) under SiO₂ (at Si64, which was bonded to four Si), from the valence edge of Si", "HSE06": -0.31, "TASK": -0.53, "r²SCAN": -0.42}, {"member": "0%: a vacancy of Si, 7.6 Å into the Si from interface 1, Si(001) under SiO₂ (at Si64, which was bonded to four Si), from the valence edge of Si", "TASK": -0.48, "r²SCAN": -0.37}, {"member": "+1.5%: a vacancy of Si, 7.6 Å into the Si from interface 1, stretched Si(001) under SiO₂ (at Si64, which was bonded to four Si), from the valence edge of Si", "note": "In HSE06's charge −2 a neighbouring Si has moved into the vacant site and left its own, which makes another defect. So a level between such a charge and another joins two different defects.", "HSE06": -0.35, "HISS": -0.25, "TASK": -0.61, "r²SCAN": -0.49}]}, {"quantity": "the level +1/0, in eV over the valence edge that each member names", "methods_and_checks": [{"for": ["-1.5%: a vacancy of Si, 7.7 Å into the Si from interface 1, squeezed Si(001) under SiO₂ (at Si64, which was bonded to four Si), from the valence edge of Si"], "about": "Plane-wave PAW DFT, with waves that fade out about a cutoff of 510 eV and end at 561, the one k-point (¼, ¼, ¼) and 0.01 eV of Gaussian smearing. The meta-GGA r²SCAN and the screened hybrid HSE06 each relaxed all the atoms, at a fixed lattice. Each cell is a periodic stack of 200 to 350 atoms or so, and a charge's images are corrected for in a model of layered dielectrics. Each charge has the lowest form that a search found near that site with the charge kept at the defect. Where a level lies outside the stack's gap, one of its charges is only metastable, and may lie several eV over a form that gives its carrier to the bands. A layer's band edges are calculated apart, in the same functional on a k-mesh, and lined up by the potential at its inner atoms. They are the bulk material's, and lack a thin layer's confinement, though a monolayer's are those of the lone sheet. A crystal's have r²SCAN's shift from spin–orbit coupling, which nothing else has, and a glass's lie in the tails of its bands. Against 10 measured levels of dangling bonds at Si and SiC under SiO₂, HSE06 was 0.58 eV off on average (28% of the gap). That failed our check, as it did no better between like cases than predicting no change. On Si its +1/0 levels were on average 0.31 eV too low (28%), and its 0/−1 levels 0.13 eV too high (12%). On SiC those of a C adatom over a second-layer C, which may not be the measured centre, were 2.01 eV too high (62%). Against 46 measured levels of main-group defects in bulk crystals, placed in the middle of such stacks' channels, HSE06 gave a value for 43, and was 0.13 eV off on average (7% of the gap). That missed our marks, but beat predicting no change between like cases. Against 24 measured levels of transition metals placed likewise, HSE06 was 0.18 eV off on average (13% of the gap). That passed our check. Against 9 measured levels in insulators, which are less surely assigned, HSE06 gave a value for 7, and was 0.54 eV off on average (8% of the insulator's calculated gap), mostly too low. That missed our marks, but beat predicting no change between like cases. Against 36 measured valence offsets at insulators, HSE06 was 0.73 eV off on average (36% of their size), mostly too low. That missed our marks, but beat predicting no change between like cases. HSE06's isotropic hyperfine couplings were a median of 22% from 9 measured ones. That missed our marks, but beat predicting no change between like cases. On SiO₂ on squeezed Si(001): The disorder of so small a cell leaves a built-in field of about 0.5 V/nm in the film, in HSE06, which shifts its levels with depth."}, {"for": ["0%: a vacancy of Si, 7.6 Å into the Si from interface 1, Si(001) under SiO₂ (at Si64, which was bonded to four Si), from the valence edge of Si"], "about": "Plane-wave PAW DFT, with waves that fade out about a cutoff of 510 eV and end at 561, the one k-point (¼, ¼, ¼) and 0.01 eV of Gaussian smearing. The meta-GGA r²SCAN and the screened hybrid HSE06 each relaxed all the atoms, at a fixed lattice. Each cell is a periodic stack of 200 to 350 atoms or so, and a charge's images are corrected for in a model of layered dielectrics. Each charge has the lowest form that a search found near that site with the charge kept at the defect. Where a level lies outside the stack's gap, one of its charges is only metastable, and may lie several eV over a form that gives its carrier to the bands. A layer's band edges are calculated apart, in the same functional on a k-mesh, and lined up by the potential at its inner atoms. They are the bulk material's, and lack a thin layer's confinement, though a monolayer's are those of the lone sheet. A crystal's have r²SCAN's shift from spin–orbit coupling, which nothing else has, and a glass's lie in the tails of its bands. Against 10 measured levels of dangling bonds at Si and SiC under SiO₂, HSE06 was 0.58 eV off on average (28% of the gap). That failed our check, as it did no better between like cases than predicting no change. On Si its +1/0 levels were on average 0.31 eV too low (28%), and its 0/−1 levels 0.13 eV too high (12%). On SiC those of a C adatom over a second-layer C, which may not be the measured centre, were 2.01 eV too high (62%). Against 46 measured levels of main-group defects in bulk crystals, placed in the middle of such stacks' channels, HSE06 gave a value for 43, and was 0.13 eV off on average (7% of the gap). That missed our marks, but beat predicting no change between like cases. Against 24 measured levels of transition metals placed likewise, HSE06 was 0.18 eV off on average (13% of the gap). That passed our check. Against 9 measured levels in insulators, which are less surely assigned, HSE06 gave a value for 7, and was 0.54 eV off on average (8% of the insulator's calculated gap), mostly too low. That missed our marks, but beat predicting no change between like cases. Against 36 measured valence offsets at insulators, HSE06 was 0.73 eV off on average (36% of their size), mostly too low. That missed our marks, but beat predicting no change between like cases. HSE06's isotropic hyperfine couplings were a median of 22% from 9 measured ones. That missed our marks, but beat predicting no change between like cases. On SiO₂ on Si(001) (model 3): The disorder of so small a cell leaves a built-in field of about 0.5 V/nm in the film, in HSE06, which shifts its levels with depth."}, {"for": ["+1.5%: a vacancy of Si, 7.6 Å into the Si from interface 1, stretched Si(001) under SiO₂ (at Si64, which was bonded to four Si), from the valence edge of Si"], "about": "Plane-wave PAW DFT, with waves that fade out about a cutoff of 510 eV and end at 561, the one k-point (¼, ¼, ¼) and 0.01 eV of Gaussian smearing. The meta-GGA r²SCAN and the screened hybrid HSE06 each relaxed all the atoms, at a fixed lattice. Each cell is a periodic stack of 200 to 350 atoms or so, and a charge's images are corrected for in a model of layered dielectrics. Each charge has the lowest form that a search found near that site with the charge kept at the defect. Where a level lies outside the stack's gap, one of its charges is only metastable, and may lie several eV over a form that gives its carrier to the bands. A layer's band edges are calculated apart, in the same functional on a k-mesh, and lined up by the potential at its inner atoms. They are the bulk material's, and lack a thin layer's confinement, though a monolayer's are those of the lone sheet. A crystal's have r²SCAN's shift from spin–orbit coupling, which nothing else has, and a glass's lie in the tails of its bands. Against 10 measured levels of dangling bonds at Si and SiC under SiO₂, HSE06 was 0.58 eV off on average (28% of the gap). That failed our check, as it did no better between like cases than predicting no change. On Si its +1/0 levels were on average 0.31 eV too low (28%), and its 0/−1 levels 0.13 eV too high (12%). On SiC those of a C adatom over a second-layer C, which may not be the measured centre, were 2.01 eV too high (62%). Against 46 measured levels of main-group defects in bulk crystals, placed in the middle of such stacks' channels, HSE06 gave a value for 43, and was 0.13 eV off on average (7% of the gap). That missed our marks, but beat predicting no change between like cases. Against 24 measured levels of transition metals placed likewise, HSE06 was 0.18 eV off on average (13% of the gap). That passed our check. Against 9 measured levels in insulators, which are less surely assigned, HSE06 gave a value for 7, and was 0.54 eV off on average (8% of the insulator's calculated gap), mostly too low. That missed our marks, but beat predicting no change between like cases. Against 36 measured valence offsets at insulators, HSE06 was 0.73 eV off on average (36% of their size), mostly too low. That missed our marks, but beat predicting no change between like cases. HSE06's isotropic hyperfine couplings were a median of 22% from 9 measured ones. That missed our marks, but beat predicting no change between like cases. On SiO₂ on stretched Si(001): The disorder of so small a cell leaves a built-in field of about 0.5 V/nm in the film, in HSE06, which shifts its levels with depth."}], "members": [{"member": "-1.5%: a vacancy of Si, 7.7 Å into the Si from interface 1, squeezed Si(001) under SiO₂ (at Si64, which was bonded to four Si), from the valence edge of Si", "HSE06": -0.04}, {"member": "0%: a vacancy of Si, 7.6 Å into the Si from interface 1, Si(001) under SiO₂ (at Si64, which was bonded to four Si), from the valence edge of Si", "TASK": -0.05, "r²SCAN": 0.06}, {"member": "+1.5%: a vacancy of Si, 7.6 Å into the Si from interface 1, stretched Si(001) under SiO₂ (at Si64, which was bonded to four Si), from the valence edge of Si", "note": "In HSE06's charge −2 a neighbouring Si has moved into the vacant site and left its own, which makes another defect. So a level between such a charge and another joins two different defects.", "HSE06": 0.09, "r²SCAN": -0.02}]}, {"quantity": "the level 0/−1, in eV over the valence edge that each member names", "methods_and_checks": [{"for": ["-1.5%: a vacancy of Si, 7.7 Å into the Si from interface 1, squeezed Si(001) under SiO₂ (at Si64, which was bonded to four Si), from the valence edge of Si"], "about": "Plane-wave PAW DFT, with waves that fade out about a cutoff of 510 eV and end at 561, the one k-point (¼, ¼, ¼) and 0.01 eV of Gaussian smearing. The meta-GGA r²SCAN and the screened hybrid HSE06 each relaxed all the atoms, at a fixed lattice. Each cell is a periodic stack of 200 to 350 atoms or so, and a charge's images are corrected for in a model of layered dielectrics. Each charge has the lowest form that a search found near that site with the charge kept at the defect. Where a level lies outside the stack's gap, one of its charges is only metastable, and may lie several eV over a form that gives its carrier to the bands. A layer's band edges are calculated apart, in the same functional on a k-mesh, and lined up by the potential at its inner atoms. They are the bulk material's, and lack a thin layer's confinement, though a monolayer's are those of the lone sheet. A crystal's have r²SCAN's shift from spin–orbit coupling, which nothing else has, and a glass's lie in the tails of its bands. Against 10 measured levels of dangling bonds at Si and SiC under SiO₂, HSE06 was 0.58 eV off on average (28% of the gap). That failed our check, as it did no better between like cases than predicting no change. On Si its +1/0 levels were on average 0.31 eV too low (28%), and its 0/−1 levels 0.13 eV too high (12%). On SiC those of a C adatom over a second-layer C, which may not be the measured centre, were 2.01 eV too high (62%). Against 46 measured levels of main-group defects in bulk crystals, placed in the middle of such stacks' channels, HSE06 gave a value for 43, and was 0.13 eV off on average (7% of the gap). That missed our marks, but beat predicting no change between like cases. Against 24 measured levels of transition metals placed likewise, HSE06 was 0.18 eV off on average (13% of the gap). That passed our check. Against 9 measured levels in insulators, which are less surely assigned, HSE06 gave a value for 7, and was 0.54 eV off on average (8% of the insulator's calculated gap), mostly too low. That missed our marks, but beat predicting no change between like cases. Against 36 measured valence offsets at insulators, HSE06 was 0.73 eV off on average (36% of their size), mostly too low. That missed our marks, but beat predicting no change between like cases. HSE06's isotropic hyperfine couplings were a median of 22% from 9 measured ones. That missed our marks, but beat predicting no change between like cases. On SiO₂ on squeezed Si(001): The disorder of so small a cell leaves a built-in field of about 0.5 V/nm in the film, in HSE06, which shifts its levels with depth."}, {"for": ["0%: a vacancy of Si, 7.6 Å into the Si from interface 1, Si(001) under SiO₂ (at Si64, which was bonded to four Si), from the valence edge of Si"], "about": "Plane-wave PAW DFT, with waves that fade out about a cutoff of 510 eV and end at 561, the one k-point (¼, ¼, ¼) and 0.01 eV of Gaussian smearing. The meta-GGA r²SCAN and the screened hybrid HSE06 each relaxed all the atoms, at a fixed lattice. Each cell is a periodic stack of 200 to 350 atoms or so, and a charge's images are corrected for in a model of layered dielectrics. Each charge has the lowest form that a search found near that site with the charge kept at the defect. Where a level lies outside the stack's gap, one of its charges is only metastable, and may lie several eV over a form that gives its carrier to the bands. A layer's band edges are calculated apart, in the same functional on a k-mesh, and lined up by the potential at its inner atoms. They are the bulk material's, and lack a thin layer's confinement, though a monolayer's are those of the lone sheet. A crystal's have r²SCAN's shift from spin–orbit coupling, which nothing else has, and a glass's lie in the tails of its bands. Against 10 measured levels of dangling bonds at Si and SiC under SiO₂, HSE06 was 0.58 eV off on average (28% of the gap). That failed our check, as it did no better between like cases than predicting no change. On Si its +1/0 levels were on average 0.31 eV too low (28%), and its 0/−1 levels 0.13 eV too high (12%). On SiC those of a C adatom over a second-layer C, which may not be the measured centre, were 2.01 eV too high (62%). Against 46 measured levels of main-group defects in bulk crystals, placed in the middle of such stacks' channels, HSE06 gave a value for 43, and was 0.13 eV off on average (7% of the gap). That missed our marks, but beat predicting no change between like cases. Against 24 measured levels of transition metals placed likewise, HSE06 was 0.18 eV off on average (13% of the gap). That passed our check. Against 9 measured levels in insulators, which are less surely assigned, HSE06 gave a value for 7, and was 0.54 eV off on average (8% of the insulator's calculated gap), mostly too low. That missed our marks, but beat predicting no change between like cases. Against 36 measured valence offsets at insulators, HSE06 was 0.73 eV off on average (36% of their size), mostly too low. That missed our marks, but beat predicting no change between like cases. HSE06's isotropic hyperfine couplings were a median of 22% from 9 measured ones. That missed our marks, but beat predicting no change between like cases. On SiO₂ on Si(001) (model 3): The disorder of so small a cell leaves a built-in field of about 0.5 V/nm in the film, in HSE06, which shifts its levels with depth."}, {"for": ["+1.5%: a vacancy of Si, 7.6 Å into the Si from interface 1, stretched Si(001) under SiO₂ (at Si64, which was bonded to four Si), from the valence edge of Si"], "about": "Plane-wave PAW DFT, with waves that fade out about a cutoff of 510 eV and end at 561, the one k-point (¼, ¼, ¼) and 0.01 eV of Gaussian smearing. The meta-GGA r²SCAN and the screened hybrid HSE06 each relaxed all the atoms, at a fixed lattice. Each cell is a periodic stack of 200 to 350 atoms or so, and a charge's images are corrected for in a model of layered dielectrics. Each charge has the lowest form that a search found near that site with the charge kept at the defect. Where a level lies outside the stack's gap, one of its charges is only metastable, and may lie several eV over a form that gives its carrier to the bands. A layer's band edges are calculated apart, in the same functional on a k-mesh, and lined up by the potential at its inner atoms. They are the bulk material's, and lack a thin layer's confinement, though a monolayer's are those of the lone sheet. A crystal's have r²SCAN's shift from spin–orbit coupling, which nothing else has, and a glass's lie in the tails of its bands. Against 10 measured levels of dangling bonds at Si and SiC under SiO₂, HSE06 was 0.58 eV off on average (28% of the gap). That failed our check, as it did no better between like cases than predicting no change. On Si its +1/0 levels were on average 0.31 eV too low (28%), and its 0/−1 levels 0.13 eV too high (12%). On SiC those of a C adatom over a second-layer C, which may not be the measured centre, were 2.01 eV too high (62%). Against 46 measured levels of main-group defects in bulk crystals, placed in the middle of such stacks' channels, HSE06 gave a value for 43, and was 0.13 eV off on average (7% of the gap). That missed our marks, but beat predicting no change between like cases. Against 24 measured levels of transition metals placed likewise, HSE06 was 0.18 eV off on average (13% of the gap). That passed our check. Against 9 measured levels in insulators, which are less surely assigned, HSE06 gave a value for 7, and was 0.54 eV off on average (8% of the insulator's calculated gap), mostly too low. That missed our marks, but beat predicting no change between like cases. Against 36 measured valence offsets at insulators, HSE06 was 0.73 eV off on average (36% of their size), mostly too low. That missed our marks, but beat predicting no change between like cases. HSE06's isotropic hyperfine couplings were a median of 22% from 9 measured ones. That missed our marks, but beat predicting no change between like cases. On SiO₂ on stretched Si(001): The disorder of so small a cell leaves a built-in field of about 0.5 V/nm in the film, in HSE06, which shifts its levels with depth."}], "members": [{"member": "-1.5%: a vacancy of Si, 7.7 Å into the Si from interface 1, squeezed Si(001) under SiO₂ (at Si64, which was bonded to four Si), from the valence edge of Si", "HSE06": 0.58, "HISS": 0.86, "TASK": 0.31}, {"member": "0%: a vacancy of Si, 7.6 Å into the Si from interface 1, Si(001) under SiO₂ (at Si64, which was bonded to four Si), from the valence edge of Si", "HSE06": 0.67, "HISS": 0.84, "TASK": 0.47, "r²SCAN": 0.4}, {"member": "+1.5%: a vacancy of Si, 7.6 Å into the Si from interface 1, stretched Si(001) under SiO₂ (at Si64, which was bonded to four Si), from the valence edge of Si", "note": "In HSE06's charge −2 a neighbouring Si has moved into the vacant site and left its own, which makes another defect. So a level between such a charge and another joins two different defects.", "r²SCAN": 0.3}]}, {"quantity": "the level −1/−2, in eV over the valence edge that each member names", "methods_and_checks": [{"for": ["-1.5%: a vacancy of Si, 7.7 Å into the Si from interface 1, squeezed Si(001) under SiO₂ (at Si64, which was bonded to four Si), from the valence edge of Si"], "about": "Plane-wave PAW DFT, with waves that fade out about a cutoff of 510 eV and end at 561, the one k-point (¼, ¼, ¼) and 0.01 eV of Gaussian smearing. The meta-GGA r²SCAN and the screened hybrid HSE06 each relaxed all the atoms, at a fixed lattice. Each cell is a periodic stack of 200 to 350 atoms or so, and a charge's images are corrected for in a model of layered dielectrics. Each charge has the lowest form that a search found near that site with the charge kept at the defect. Where a level lies outside the stack's gap, one of its charges is only metastable, and may lie several eV over a form that gives its carrier to the bands. A layer's band edges are calculated apart, in the same functional on a k-mesh, and lined up by the potential at its inner atoms. They are the bulk material's, and lack a thin layer's confinement, though a monolayer's are those of the lone sheet. A crystal's have r²SCAN's shift from spin–orbit coupling, which nothing else has, and a glass's lie in the tails of its bands. Against 10 measured levels of dangling bonds at Si and SiC under SiO₂, HSE06 was 0.58 eV off on average (28% of the gap). That failed our check, as it did no better between like cases than predicting no change. On Si its +1/0 levels were on average 0.31 eV too low (28%), and its 0/−1 levels 0.13 eV too high (12%). On SiC those of a C adatom over a second-layer C, which may not be the measured centre, were 2.01 eV too high (62%). Against 46 measured levels of main-group defects in bulk crystals, placed in the middle of such stacks' channels, HSE06 gave a value for 43, and was 0.13 eV off on average (7% of the gap). That missed our marks, but beat predicting no change between like cases. Against 24 measured levels of transition metals placed likewise, HSE06 was 0.18 eV off on average (13% of the gap). That passed our check. Against 9 measured levels in insulators, which are less surely assigned, HSE06 gave a value for 7, and was 0.54 eV off on average (8% of the insulator's calculated gap), mostly too low. That missed our marks, but beat predicting no change between like cases. Against 36 measured valence offsets at insulators, HSE06 was 0.73 eV off on average (36% of their size), mostly too low. That missed our marks, but beat predicting no change between like cases. HSE06's isotropic hyperfine couplings were a median of 22% from 9 measured ones. That missed our marks, but beat predicting no change between like cases. On SiO₂ on squeezed Si(001): The disorder of so small a cell leaves a built-in field of about 0.5 V/nm in the film, in HSE06, which shifts its levels with depth."}, {"for": ["0%: a vacancy of Si, 7.6 Å into the Si from interface 1, Si(001) under SiO₂ (at Si64, which was bonded to four Si), from the valence edge of Si"], "about": "Plane-wave PAW DFT, with waves that fade out about a cutoff of 510 eV and end at 561, the one k-point (¼, ¼, ¼) and 0.01 eV of Gaussian smearing. The meta-GGA r²SCAN and the screened hybrid HSE06 each relaxed all the atoms, at a fixed lattice. Each cell is a periodic stack of 200 to 350 atoms or so, and a charge's images are corrected for in a model of layered dielectrics. Each charge has the lowest form that a search found near that site with the charge kept at the defect. Where a level lies outside the stack's gap, one of its charges is only metastable, and may lie several eV over a form that gives its carrier to the bands. A layer's band edges are calculated apart, in the same functional on a k-mesh, and lined up by the potential at its inner atoms. They are the bulk material's, and lack a thin layer's confinement, though a monolayer's are those of the lone sheet. A crystal's have r²SCAN's shift from spin–orbit coupling, which nothing else has, and a glass's lie in the tails of its bands. Against 10 measured levels of dangling bonds at Si and SiC under SiO₂, HSE06 was 0.58 eV off on average (28% of the gap). That failed our check, as it did no better between like cases than predicting no change. On Si its +1/0 levels were on average 0.31 eV too low (28%), and its 0/−1 levels 0.13 eV too high (12%). On SiC those of a C adatom over a second-layer C, which may not be the measured centre, were 2.01 eV too high (62%). Against 46 measured levels of main-group defects in bulk crystals, placed in the middle of such stacks' channels, HSE06 gave a value for 43, and was 0.13 eV off on average (7% of the gap). That missed our marks, but beat predicting no change between like cases. Against 24 measured levels of transition metals placed likewise, HSE06 was 0.18 eV off on average (13% of the gap). That passed our check. Against 9 measured levels in insulators, which are less surely assigned, HSE06 gave a value for 7, and was 0.54 eV off on average (8% of the insulator's calculated gap), mostly too low. That missed our marks, but beat predicting no change between like cases. Against 36 measured valence offsets at insulators, HSE06 was 0.73 eV off on average (36% of their size), mostly too low. That missed our marks, but beat predicting no change between like cases. HSE06's isotropic hyperfine couplings were a median of 22% from 9 measured ones. That missed our marks, but beat predicting no change between like cases. On SiO₂ on Si(001) (model 3): The disorder of so small a cell leaves a built-in field of about 0.5 V/nm in the film, in HSE06, which shifts its levels with depth."}, {"for": ["+1.5%: a vacancy of Si, 7.6 Å into the Si from interface 1, stretched Si(001) under SiO₂ (at Si64, which was bonded to four Si), from the valence edge of Si"], "about": "Plane-wave PAW DFT, with waves that fade out about a cutoff of 510 eV and end at 561, the one k-point (¼, ¼, ¼) and 0.01 eV of Gaussian smearing. The meta-GGA r²SCAN and the screened hybrid HSE06 each relaxed all the atoms, at a fixed lattice. Each cell is a periodic stack of 200 to 350 atoms or so, and a charge's images are corrected for in a model of layered dielectrics. Each charge has the lowest form that a search found near that site with the charge kept at the defect. Where a level lies outside the stack's gap, one of its charges is only metastable, and may lie several eV over a form that gives its carrier to the bands. A layer's band edges are calculated apart, in the same functional on a k-mesh, and lined up by the potential at its inner atoms. They are the bulk material's, and lack a thin layer's confinement, though a monolayer's are those of the lone sheet. A crystal's have r²SCAN's shift from spin–orbit coupling, which nothing else has, and a glass's lie in the tails of its bands. Against 10 measured levels of dangling bonds at Si and SiC under SiO₂, HSE06 was 0.58 eV off on average (28% of the gap). That failed our check, as it did no better between like cases than predicting no change. On Si its +1/0 levels were on average 0.31 eV too low (28%), and its 0/−1 levels 0.13 eV too high (12%). On SiC those of a C adatom over a second-layer C, which may not be the measured centre, were 2.01 eV too high (62%). Against 46 measured levels of main-group defects in bulk crystals, placed in the middle of such stacks' channels, HSE06 gave a value for 43, and was 0.13 eV off on average (7% of the gap). That missed our marks, but beat predicting no change between like cases. Against 24 measured levels of transition metals placed likewise, HSE06 was 0.18 eV off on average (13% of the gap). That passed our check. Against 9 measured levels in insulators, which are less surely assigned, HSE06 gave a value for 7, and was 0.54 eV off on average (8% of the insulator's calculated gap), mostly too low. That missed our marks, but beat predicting no change between like cases. Against 36 measured valence offsets at insulators, HSE06 was 0.73 eV off on average (36% of their size), mostly too low. That missed our marks, but beat predicting no change between like cases. HSE06's isotropic hyperfine couplings were a median of 22% from 9 measured ones. That missed our marks, but beat predicting no change between like cases. On SiO₂ on stretched Si(001): The disorder of so small a cell leaves a built-in field of about 0.5 V/nm in the film, in HSE06, which shifts its levels with depth."}], "members": [{"member": "-1.5%: a vacancy of Si, 7.7 Å into the Si from interface 1, squeezed Si(001) under SiO₂ (at Si64, which was bonded to four Si), from the valence edge of Si"}, {"member": "0%: a vacancy of Si, 7.6 Å into the Si from interface 1, Si(001) under SiO₂ (at Si64, which was bonded to four Si), from the valence edge of Si", "HSE06": 0.95, "TASK": 0.71, "r²SCAN": 0.75}, {"member": "+1.5%: a vacancy of Si, 7.6 Å into the Si from interface 1, stretched Si(001) under SiO₂ (at Si64, which was bonded to four Si), from the valence edge of Si", "note": "In HSE06's charge −2 a neighbouring Si has moved into the vacant site and left its own, which makes another defect. So a level between such a charge and another joins two different defects."}]}, {"quantity": "the formation energy of charge +2, in eV, with atoms exchanged with their elements and the Fermi level at the valence edge that each member names", "methods_and_checks": [{"for": ["-1.5%: a vacancy of Si, 7.7 Å into the Si from interface 1, squeezed Si(001) under SiO₂ (at Si64, which was bonded to four Si), from the valence edge of Si"], "about": "Plane-wave PAW DFT, with waves that fade out about a cutoff of 510 eV and end at 561, the one k-point (¼, ¼, ¼) and 0.01 eV of Gaussian smearing. The meta-GGA r²SCAN and the screened hybrid HSE06 each relaxed all the atoms, at a fixed lattice. Each cell is a periodic stack of 200 to 350 atoms or so, and a charge's images are corrected for in a model of layered dielectrics. Each charge has the lowest form that a search found near that site with the charge kept at the defect. Where a level lies outside the stack's gap, one of its charges is only metastable, and may lie several eV over a form that gives its carrier to the bands. A layer's band edges are calculated apart, in the same functional on a k-mesh, and lined up by the potential at its inner atoms. They are the bulk material's, and lack a thin layer's confinement, though a monolayer's are those of the lone sheet. A crystal's have r²SCAN's shift from spin–orbit coupling, which nothing else has, and a glass's lie in the tails of its bands. Against 10 measured levels of dangling bonds at Si and SiC under SiO₂, HSE06 was 0.58 eV off on average (28% of the gap). That failed our check, as it did no better between like cases than predicting no change. On Si its +1/0 levels were on average 0.31 eV too low (28%), and its 0/−1 levels 0.13 eV too high (12%). On SiC those of a C adatom over a second-layer C, which may not be the measured centre, were 2.01 eV too high (62%). Against 46 measured levels of main-group defects in bulk crystals, placed in the middle of such stacks' channels, HSE06 gave a value for 43, and was 0.13 eV off on average (7% of the gap). That missed our marks, but beat predicting no change between like cases. Against 24 measured levels of transition metals placed likewise, HSE06 was 0.18 eV off on average (13% of the gap). That passed our check. Against 9 measured levels in insulators, which are less surely assigned, HSE06 gave a value for 7, and was 0.54 eV off on average (8% of the insulator's calculated gap), mostly too low. That missed our marks, but beat predicting no change between like cases. Against 36 measured valence offsets at insulators, HSE06 was 0.73 eV off on average (36% of their size), mostly too low. That missed our marks, but beat predicting no change between like cases. HSE06's isotropic hyperfine couplings were a median of 22% from 9 measured ones. That missed our marks, but beat predicting no change between like cases. On SiO₂ on squeezed Si(001): The disorder of so small a cell leaves a built-in field of about 0.5 V/nm in the film, in HSE06, which shifts its levels with depth."}, {"for": ["0%: a vacancy of Si, 7.6 Å into the Si from interface 1, Si(001) under SiO₂ (at Si64, which was bonded to four Si), from the valence edge of Si"], "about": "Plane-wave PAW DFT, with waves that fade out about a cutoff of 510 eV and end at 561, the one k-point (¼, ¼, ¼) and 0.01 eV of Gaussian smearing. The meta-GGA r²SCAN and the screened hybrid HSE06 each relaxed all the atoms, at a fixed lattice. Each cell is a periodic stack of 200 to 350 atoms or so, and a charge's images are corrected for in a model of layered dielectrics. Each charge has the lowest form that a search found near that site with the charge kept at the defect. Where a level lies outside the stack's gap, one of its charges is only metastable, and may lie several eV over a form that gives its carrier to the bands. A layer's band edges are calculated apart, in the same functional on a k-mesh, and lined up by the potential at its inner atoms. They are the bulk material's, and lack a thin layer's confinement, though a monolayer's are those of the lone sheet. A crystal's have r²SCAN's shift from spin–orbit coupling, which nothing else has, and a glass's lie in the tails of its bands. Against 10 measured levels of dangling bonds at Si and SiC under SiO₂, HSE06 was 0.58 eV off on average (28% of the gap). That failed our check, as it did no better between like cases than predicting no change. On Si its +1/0 levels were on average 0.31 eV too low (28%), and its 0/−1 levels 0.13 eV too high (12%). On SiC those of a C adatom over a second-layer C, which may not be the measured centre, were 2.01 eV too high (62%). Against 46 measured levels of main-group defects in bulk crystals, placed in the middle of such stacks' channels, HSE06 gave a value for 43, and was 0.13 eV off on average (7% of the gap). That missed our marks, but beat predicting no change between like cases. Against 24 measured levels of transition metals placed likewise, HSE06 was 0.18 eV off on average (13% of the gap). That passed our check. Against 9 measured levels in insulators, which are less surely assigned, HSE06 gave a value for 7, and was 0.54 eV off on average (8% of the insulator's calculated gap), mostly too low. That missed our marks, but beat predicting no change between like cases. Against 36 measured valence offsets at insulators, HSE06 was 0.73 eV off on average (36% of their size), mostly too low. That missed our marks, but beat predicting no change between like cases. HSE06's isotropic hyperfine couplings were a median of 22% from 9 measured ones. That missed our marks, but beat predicting no change between like cases. On SiO₂ on Si(001) (model 3): The disorder of so small a cell leaves a built-in field of about 0.5 V/nm in the film, in HSE06, which shifts its levels with depth."}, {"for": ["+1.5%: a vacancy of Si, 7.6 Å into the Si from interface 1, stretched Si(001) under SiO₂ (at Si64, which was bonded to four Si), from the valence edge of Si"], "about": "Plane-wave PAW DFT, with waves that fade out about a cutoff of 510 eV and end at 561, the one k-point (¼, ¼, ¼) and 0.01 eV of Gaussian smearing. The meta-GGA r²SCAN and the screened hybrid HSE06 each relaxed all the atoms, at a fixed lattice. Each cell is a periodic stack of 200 to 350 atoms or so, and a charge's images are corrected for in a model of layered dielectrics. Each charge has the lowest form that a search found near that site with the charge kept at the defect. Where a level lies outside the stack's gap, one of its charges is only metastable, and may lie several eV over a form that gives its carrier to the bands. A layer's band edges are calculated apart, in the same functional on a k-mesh, and lined up by the potential at its inner atoms. They are the bulk material's, and lack a thin layer's confinement, though a monolayer's are those of the lone sheet. A crystal's have r²SCAN's shift from spin–orbit coupling, which nothing else has, and a glass's lie in the tails of its bands. Against 10 measured levels of dangling bonds at Si and SiC under SiO₂, HSE06 was 0.58 eV off on average (28% of the gap). That failed our check, as it did no better between like cases than predicting no change. On Si its +1/0 levels were on average 0.31 eV too low (28%), and its 0/−1 levels 0.13 eV too high (12%). On SiC those of a C adatom over a second-layer C, which may not be the measured centre, were 2.01 eV too high (62%). Against 46 measured levels of main-group defects in bulk crystals, placed in the middle of such stacks' channels, HSE06 gave a value for 43, and was 0.13 eV off on average (7% of the gap). That missed our marks, but beat predicting no change between like cases. Against 24 measured levels of transition metals placed likewise, HSE06 was 0.18 eV off on average (13% of the gap). That passed our check. Against 9 measured levels in insulators, which are less surely assigned, HSE06 gave a value for 7, and was 0.54 eV off on average (8% of the insulator's calculated gap), mostly too low. That missed our marks, but beat predicting no change between like cases. Against 36 measured valence offsets at insulators, HSE06 was 0.73 eV off on average (36% of their size), mostly too low. That missed our marks, but beat predicting no change between like cases. HSE06's isotropic hyperfine couplings were a median of 22% from 9 measured ones. That missed our marks, but beat predicting no change between like cases. On SiO₂ on stretched Si(001): The disorder of so small a cell leaves a built-in field of about 0.5 V/nm in the film, in HSE06, which shifts its levels with depth."}], "members": [{"member": "-1.5%: a vacancy of Si, 7.7 Å into the Si from interface 1, squeezed Si(001) under SiO₂ (at Si64, which was bonded to four Si), from the valence edge of Si", "HSE06": 4.1, "HISS": 4.32, "r²SCAN": 4.16}, {"member": "0%: a vacancy of Si, 7.6 Å into the Si from interface 1, Si(001) under SiO₂ (at Si64, which was bonded to four Si), from the valence edge of Si", "HSE06": 4.1, "HISS": 4.25, "r²SCAN": 4.2}, {"member": "+1.5%: a vacancy of Si, 7.6 Å into the Si from interface 1, stretched Si(001) under SiO₂ (at Si64, which was bonded to four Si), from the valence edge of Si", "note": "In HSE06's charge −2 a neighbouring Si has moved into the vacant site and left its own, which makes another defect. So a level between such a charge and another joins two different defects.", "HSE06": 4.37, "HISS": 4.49, "r²SCAN": 4.49}], "agreement": {"margin": 0.05, "all methods": {"on_each_member's_sign": {"agree": 3, "disagree": 0}, "on_each_pair's_order": {"agree": 2, "disagree": 0, "too_close_to_tell": 1}}, "HISS against HSE06": {"on_each_member's_sign": {"agree": 3, "disagree": 0}, "on_each_pair's_order": {"agree": 2, "disagree": 0, "too_close_to_tell": 1}, "mean_difference": 0.163, "mean_absolute_difference_as_percent_of_the_mean_size": 3.9, "mean_absolute_difference_in_changes_between_members_as_percent_of_their_mean_size": 37.0}, "r²SCAN against HSE06": {"on_each_member's_sign": {"agree": 3, "disagree": 0}, "on_each_pair's_order": {"agree": 2, "disagree": 0, "too_close_to_tell": 1}, "mean_difference": 0.0933, "mean_absolute_difference_as_percent_of_the_mean_size": 2.2, "mean_absolute_difference_in_changes_between_members_as_percent_of_their_mean_size": 22.2}}}, {"quantity": "the formation energy of charge +1, in eV, with atoms exchanged with their elements and the Fermi level at the valence edge that each member names", "methods_and_checks": [{"for": ["-1.5%: a vacancy of Si, 7.7 Å into the Si from interface 1, squeezed Si(001) under SiO₂ (at Si64, which was bonded to four Si), from the valence edge of Si"], "about": "Plane-wave PAW DFT, with waves that fade out about a cutoff of 510 eV and end at 561, the one k-point (¼, ¼, ¼) and 0.01 eV of Gaussian smearing. The meta-GGA r²SCAN and the screened hybrid HSE06 each relaxed all the atoms, at a fixed lattice. Each cell is a periodic stack of 200 to 350 atoms or so, and a charge's images are corrected for in a model of layered dielectrics. Each charge has the lowest form that a search found near that site with the charge kept at the defect. Where a level lies outside the stack's gap, one of its charges is only metastable, and may lie several eV over a form that gives its carrier to the bands. A layer's band edges are calculated apart, in the same functional on a k-mesh, and lined up by the potential at its inner atoms. They are the bulk material's, and lack a thin layer's confinement, though a monolayer's are those of the lone sheet. A crystal's have r²SCAN's shift from spin–orbit coupling, which nothing else has, and a glass's lie in the tails of its bands. Against 10 measured levels of dangling bonds at Si and SiC under SiO₂, HSE06 was 0.58 eV off on average (28% of the gap). That failed our check, as it did no better between like cases than predicting no change. On Si its +1/0 levels were on average 0.31 eV too low (28%), and its 0/−1 levels 0.13 eV too high (12%). On SiC those of a C adatom over a second-layer C, which may not be the measured centre, were 2.01 eV too high (62%). Against 46 measured levels of main-group defects in bulk crystals, placed in the middle of such stacks' channels, HSE06 gave a value for 43, and was 0.13 eV off on average (7% of the gap). That missed our marks, but beat predicting no change between like cases. Against 24 measured levels of transition metals placed likewise, HSE06 was 0.18 eV off on average (13% of the gap). That passed our check. Against 9 measured levels in insulators, which are less surely assigned, HSE06 gave a value for 7, and was 0.54 eV off on average (8% of the insulator's calculated gap), mostly too low. That missed our marks, but beat predicting no change between like cases. Against 36 measured valence offsets at insulators, HSE06 was 0.73 eV off on average (36% of their size), mostly too low. That missed our marks, but beat predicting no change between like cases. HSE06's isotropic hyperfine couplings were a median of 22% from 9 measured ones. That missed our marks, but beat predicting no change between like cases. On SiO₂ on squeezed Si(001): The disorder of so small a cell leaves a built-in field of about 0.5 V/nm in the film, in HSE06, which shifts its levels with depth."}, {"for": ["0%: a vacancy of Si, 7.6 Å into the Si from interface 1, Si(001) under SiO₂ (at Si64, which was bonded to four Si), from the valence edge of Si"], "about": "Plane-wave PAW DFT, with waves that fade out about a cutoff of 510 eV and end at 561, the one k-point (¼, ¼, ¼) and 0.01 eV of Gaussian smearing. The meta-GGA r²SCAN and the screened hybrid HSE06 each relaxed all the atoms, at a fixed lattice. Each cell is a periodic stack of 200 to 350 atoms or so, and a charge's images are corrected for in a model of layered dielectrics. Each charge has the lowest form that a search found near that site with the charge kept at the defect. Where a level lies outside the stack's gap, one of its charges is only metastable, and may lie several eV over a form that gives its carrier to the bands. A layer's band edges are calculated apart, in the same functional on a k-mesh, and lined up by the potential at its inner atoms. They are the bulk material's, and lack a thin layer's confinement, though a monolayer's are those of the lone sheet. A crystal's have r²SCAN's shift from spin–orbit coupling, which nothing else has, and a glass's lie in the tails of its bands. Against 10 measured levels of dangling bonds at Si and SiC under SiO₂, HSE06 was 0.58 eV off on average (28% of the gap). That failed our check, as it did no better between like cases than predicting no change. On Si its +1/0 levels were on average 0.31 eV too low (28%), and its 0/−1 levels 0.13 eV too high (12%). On SiC those of a C adatom over a second-layer C, which may not be the measured centre, were 2.01 eV too high (62%). Against 46 measured levels of main-group defects in bulk crystals, placed in the middle of such stacks' channels, HSE06 gave a value for 43, and was 0.13 eV off on average (7% of the gap). That missed our marks, but beat predicting no change between like cases. Against 24 measured levels of transition metals placed likewise, HSE06 was 0.18 eV off on average (13% of the gap). That passed our check. Against 9 measured levels in insulators, which are less surely assigned, HSE06 gave a value for 7, and was 0.54 eV off on average (8% of the insulator's calculated gap), mostly too low. That missed our marks, but beat predicting no change between like cases. Against 36 measured valence offsets at insulators, HSE06 was 0.73 eV off on average (36% of their size), mostly too low. That missed our marks, but beat predicting no change between like cases. HSE06's isotropic hyperfine couplings were a median of 22% from 9 measured ones. That missed our marks, but beat predicting no change between like cases. On SiO₂ on Si(001) (model 3): The disorder of so small a cell leaves a built-in field of about 0.5 V/nm in the film, in HSE06, which shifts its levels with depth."}, {"for": ["+1.5%: a vacancy of Si, 7.6 Å into the Si from interface 1, stretched Si(001) under SiO₂ (at Si64, which was bonded to four Si), from the valence edge of Si"], "about": "Plane-wave PAW DFT, with waves that fade out about a cutoff of 510 eV and end at 561, the one k-point (¼, ¼, ¼) and 0.01 eV of Gaussian smearing. The meta-GGA r²SCAN and the screened hybrid HSE06 each relaxed all the atoms, at a fixed lattice. Each cell is a periodic stack of 200 to 350 atoms or so, and a charge's images are corrected for in a model of layered dielectrics. Each charge has the lowest form that a search found near that site with the charge kept at the defect. Where a level lies outside the stack's gap, one of its charges is only metastable, and may lie several eV over a form that gives its carrier to the bands. A layer's band edges are calculated apart, in the same functional on a k-mesh, and lined up by the potential at its inner atoms. They are the bulk material's, and lack a thin layer's confinement, though a monolayer's are those of the lone sheet. A crystal's have r²SCAN's shift from spin–orbit coupling, which nothing else has, and a glass's lie in the tails of its bands. Against 10 measured levels of dangling bonds at Si and SiC under SiO₂, HSE06 was 0.58 eV off on average (28% of the gap). That failed our check, as it did no better between like cases than predicting no change. On Si its +1/0 levels were on average 0.31 eV too low (28%), and its 0/−1 levels 0.13 eV too high (12%). On SiC those of a C adatom over a second-layer C, which may not be the measured centre, were 2.01 eV too high (62%). Against 46 measured levels of main-group defects in bulk crystals, placed in the middle of such stacks' channels, HSE06 gave a value for 43, and was 0.13 eV off on average (7% of the gap). That missed our marks, but beat predicting no change between like cases. Against 24 measured levels of transition metals placed likewise, HSE06 was 0.18 eV off on average (13% of the gap). That passed our check. Against 9 measured levels in insulators, which are less surely assigned, HSE06 gave a value for 7, and was 0.54 eV off on average (8% of the insulator's calculated gap), mostly too low. That missed our marks, but beat predicting no change between like cases. Against 36 measured valence offsets at insulators, HSE06 was 0.73 eV off on average (36% of their size), mostly too low. That missed our marks, but beat predicting no change between like cases. HSE06's isotropic hyperfine couplings were a median of 22% from 9 measured ones. That missed our marks, but beat predicting no change between like cases. On SiO₂ on stretched Si(001): The disorder of so small a cell leaves a built-in field of about 0.5 V/nm in the film, in HSE06, which shifts its levels with depth."}], "members": [{"member": "-1.5%: a vacancy of Si, 7.7 Å into the Si from interface 1, squeezed Si(001) under SiO₂ (at Si64, which was bonded to four Si), from the valence edge of Si", "HSE06": 3.79, "HISS": 4.1, "r²SCAN": 3.74}, {"member": "0%: a vacancy of Si, 7.6 Å into the Si from interface 1, Si(001) under SiO₂ (at Si64, which was bonded to four Si), from the valence edge of Si", "HSE06": 3.86, "HISS": 4.11, "r²SCAN": 3.83}, {"member": "+1.5%: a vacancy of Si, 7.6 Å into the Si from interface 1, stretched Si(001) under SiO₂ (at Si64, which was bonded to four Si), from the valence edge of Si", "note": "In HSE06's charge −2 a neighbouring Si has moved into the vacant site and left its own, which makes another defect. So a level between such a charge and another joins two different defects.", "HSE06": 4.02, "HISS": 4.24, "r²SCAN": 4.0}], "agreement": {"margin": 0.05, "all methods": {"on_each_member's_sign": {"agree": 3, "disagree": 0}, "on_each_pair's_order": {"agree": 2, "disagree": 0, "too_close_to_tell": 1}}, "HISS against HSE06": {"on_each_member's_sign": {"agree": 3, "disagree": 0}, "on_each_pair's_order": {"agree": 2, "disagree": 0, "too_close_to_tell": 1}, "mean_difference": 0.26, "mean_absolute_difference_as_percent_of_the_mean_size": 6.7, "mean_absolute_difference_in_changes_between_members_as_percent_of_their_mean_size": 39.1}, "r²SCAN against HSE06": {"on_each_member's_sign": {"agree": 3, "disagree": 0}, "on_each_pair's_order": {"agree": 3, "disagree": 0}, "mean_difference": -0.0333, "mean_absolute_difference_as_percent_of_the_mean_size": 0.9, "mean_absolute_difference_in_changes_between_members_as_percent_of_their_mean_size": 13.0}}}, {"quantity": "the formation energy of charge 0, in eV, with atoms exchanged with their elements", "methods_and_checks": [{"for": ["-1.5%: a vacancy of Si, 7.7 Å into the Si from interface 1, squeezed Si(001) under SiO₂ (at Si64, which was bonded to four Si), from the valence edge of Si"], "about": "Plane-wave PAW DFT, with waves that fade out about a cutoff of 510 eV and end at 561, the one k-point (¼, ¼, ¼) and 0.01 eV of Gaussian smearing. The meta-GGA r²SCAN and the screened hybrid HSE06 each relaxed all the atoms, at a fixed lattice. Each cell is a periodic stack of 200 to 350 atoms or so, and a charge's images are corrected for in a model of layered dielectrics. Each charge has the lowest form that a search found near that site with the charge kept at the defect. Where a level lies outside the stack's gap, one of its charges is only metastable, and may lie several eV over a form that gives its carrier to the bands. A layer's band edges are calculated apart, in the same functional on a k-mesh, and lined up by the potential at its inner atoms. They are the bulk material's, and lack a thin layer's confinement, though a monolayer's are those of the lone sheet. A crystal's have r²SCAN's shift from spin–orbit coupling, which nothing else has, and a glass's lie in the tails of its bands. Against 10 measured levels of dangling bonds at Si and SiC under SiO₂, HSE06 was 0.58 eV off on average (28% of the gap). That failed our check, as it did no better between like cases than predicting no change. On Si its +1/0 levels were on average 0.31 eV too low (28%), and its 0/−1 levels 0.13 eV too high (12%). On SiC those of a C adatom over a second-layer C, which may not be the measured centre, were 2.01 eV too high (62%). Against 46 measured levels of main-group defects in bulk crystals, placed in the middle of such stacks' channels, HSE06 gave a value for 43, and was 0.13 eV off on average (7% of the gap). That missed our marks, but beat predicting no change between like cases. Against 24 measured levels of transition metals placed likewise, HSE06 was 0.18 eV off on average (13% of the gap). That passed our check. Against 9 measured levels in insulators, which are less surely assigned, HSE06 gave a value for 7, and was 0.54 eV off on average (8% of the insulator's calculated gap), mostly too low. That missed our marks, but beat predicting no change between like cases. Against 36 measured valence offsets at insulators, HSE06 was 0.73 eV off on average (36% of their size), mostly too low. That missed our marks, but beat predicting no change between like cases. HSE06's isotropic hyperfine couplings were a median of 22% from 9 measured ones. That missed our marks, but beat predicting no change between like cases. On SiO₂ on squeezed Si(001): The disorder of so small a cell leaves a built-in field of about 0.5 V/nm in the film, in HSE06, which shifts its levels with depth."}, {"for": ["0%: a vacancy of Si, 7.6 Å into the Si from interface 1, Si(001) under SiO₂ (at Si64, which was bonded to four Si), from the valence edge of Si"], "about": "Plane-wave PAW DFT, with waves that fade out about a cutoff of 510 eV and end at 561, the one k-point (¼, ¼, ¼) and 0.01 eV of Gaussian smearing. The meta-GGA r²SCAN and the screened hybrid HSE06 each relaxed all the atoms, at a fixed lattice. Each cell is a periodic stack of 200 to 350 atoms or so, and a charge's images are corrected for in a model of layered dielectrics. Each charge has the lowest form that a search found near that site with the charge kept at the defect. Where a level lies outside the stack's gap, one of its charges is only metastable, and may lie several eV over a form that gives its carrier to the bands. A layer's band edges are calculated apart, in the same functional on a k-mesh, and lined up by the potential at its inner atoms. They are the bulk material's, and lack a thin layer's confinement, though a monolayer's are those of the lone sheet. A crystal's have r²SCAN's shift from spin–orbit coupling, which nothing else has, and a glass's lie in the tails of its bands. Against 10 measured levels of dangling bonds at Si and SiC under SiO₂, HSE06 was 0.58 eV off on average (28% of the gap). That failed our check, as it did no better between like cases than predicting no change. On Si its +1/0 levels were on average 0.31 eV too low (28%), and its 0/−1 levels 0.13 eV too high (12%). On SiC those of a C adatom over a second-layer C, which may not be the measured centre, were 2.01 eV too high (62%). Against 46 measured levels of main-group defects in bulk crystals, placed in the middle of such stacks' channels, HSE06 gave a value for 43, and was 0.13 eV off on average (7% of the gap). That missed our marks, but beat predicting no change between like cases. Against 24 measured levels of transition metals placed likewise, HSE06 was 0.18 eV off on average (13% of the gap). That passed our check. Against 9 measured levels in insulators, which are less surely assigned, HSE06 gave a value for 7, and was 0.54 eV off on average (8% of the insulator's calculated gap), mostly too low. That missed our marks, but beat predicting no change between like cases. Against 36 measured valence offsets at insulators, HSE06 was 0.73 eV off on average (36% of their size), mostly too low. That missed our marks, but beat predicting no change between like cases. HSE06's isotropic hyperfine couplings were a median of 22% from 9 measured ones. That missed our marks, but beat predicting no change between like cases. On SiO₂ on Si(001) (model 3): The disorder of so small a cell leaves a built-in field of about 0.5 V/nm in the film, in HSE06, which shifts its levels with depth."}, {"for": ["+1.5%: a vacancy of Si, 7.6 Å into the Si from interface 1, stretched Si(001) under SiO₂ (at Si64, which was bonded to four Si), from the valence edge of Si"], "about": "Plane-wave PAW DFT, with waves that fade out about a cutoff of 510 eV and end at 561, the one k-point (¼, ¼, ¼) and 0.01 eV of Gaussian smearing. The meta-GGA r²SCAN and the screened hybrid HSE06 each relaxed all the atoms, at a fixed lattice. Each cell is a periodic stack of 200 to 350 atoms or so, and a charge's images are corrected for in a model of layered dielectrics. Each charge has the lowest form that a search found near that site with the charge kept at the defect. Where a level lies outside the stack's gap, one of its charges is only metastable, and may lie several eV over a form that gives its carrier to the bands. A layer's band edges are calculated apart, in the same functional on a k-mesh, and lined up by the potential at its inner atoms. They are the bulk material's, and lack a thin layer's confinement, though a monolayer's are those of the lone sheet. A crystal's have r²SCAN's shift from spin–orbit coupling, which nothing else has, and a glass's lie in the tails of its bands. Against 10 measured levels of dangling bonds at Si and SiC under SiO₂, HSE06 was 0.58 eV off on average (28% of the gap). That failed our check, as it did no better between like cases than predicting no change. On Si its +1/0 levels were on average 0.31 eV too low (28%), and its 0/−1 levels 0.13 eV too high (12%). On SiC those of a C adatom over a second-layer C, which may not be the measured centre, were 2.01 eV too high (62%). Against 46 measured levels of main-group defects in bulk crystals, placed in the middle of such stacks' channels, HSE06 gave a value for 43, and was 0.13 eV off on average (7% of the gap). That missed our marks, but beat predicting no change between like cases. Against 24 measured levels of transition metals placed likewise, HSE06 was 0.18 eV off on average (13% of the gap). That passed our check. Against 9 measured levels in insulators, which are less surely assigned, HSE06 gave a value for 7, and was 0.54 eV off on average (8% of the insulator's calculated gap), mostly too low. That missed our marks, but beat predicting no change between like cases. Against 36 measured valence offsets at insulators, HSE06 was 0.73 eV off on average (36% of their size), mostly too low. That missed our marks, but beat predicting no change between like cases. HSE06's isotropic hyperfine couplings were a median of 22% from 9 measured ones. That missed our marks, but beat predicting no change between like cases. On SiO₂ on stretched Si(001): The disorder of so small a cell leaves a built-in field of about 0.5 V/nm in the film, in HSE06, which shifts its levels with depth."}], "members": [{"member": "-1.5%: a vacancy of Si, 7.7 Å into the Si from interface 1, squeezed Si(001) under SiO₂ (at Si64, which was bonded to four Si), from the valence edge of Si", "HSE06": 3.75, "HISS": 4.32, "r²SCAN": 3.56}, {"member": "0%: a vacancy of Si, 7.6 Å into the Si from interface 1, Si(001) under SiO₂ (at Si64, which was bonded to four Si), from the valence edge of Si", "HSE06": 4.0, "HISS": 4.56, "r²SCAN": 3.89}, {"member": "+1.5%: a vacancy of Si, 7.6 Å into the Si from interface 1, stretched Si(001) under SiO₂ (at Si64, which was bonded to four Si), from the valence edge of Si", "note": "In HSE06's charge −2 a neighbouring Si has moved into the vacant site and left its own, which makes another defect. So a level between such a charge and another joins two different defects.", "HSE06": 4.11, "HISS": 4.62, "r²SCAN": 3.98}], "agreement": {"margin": 0.05, "all methods": {"on_each_member's_sign": {"agree": 3, "disagree": 0}, "on_each_pair's_order": {"agree": 3, "disagree": 0}}, "HISS against HSE06": {"on_each_member's_sign": {"agree": 3, "disagree": 0}, "on_each_pair's_order": {"agree": 3, "disagree": 0}, "mean_difference": 0.547, "mean_absolute_difference_as_percent_of_the_mean_size": 13.8, "mean_absolute_difference_in_changes_between_members_as_percent_of_their_mean_size": 16.7}, "r²SCAN against HSE06": {"on_each_member's_sign": {"agree": 3, "disagree": 0}, "on_each_pair's_order": {"agree": 3, "disagree": 0}, "mean_difference": -0.143, "mean_absolute_difference_as_percent_of_the_mean_size": 3.6, "mean_absolute_difference_in_changes_between_members_as_percent_of_their_mean_size": 22.2}}}, {"quantity": "the formation energy of charge −1, in eV, with atoms exchanged with their elements and the Fermi level at the valence edge that each member names", "methods_and_checks": [{"for": ["-1.5%: a vacancy of Si, 7.7 Å into the Si from interface 1, squeezed Si(001) under SiO₂ (at Si64, which was bonded to four Si), from the valence edge of Si"], "about": "Plane-wave PAW DFT, with waves that fade out about a cutoff of 510 eV and end at 561, the one k-point (¼, ¼, ¼) and 0.01 eV of Gaussian smearing. The meta-GGA r²SCAN and the screened hybrid HSE06 each relaxed all the atoms, at a fixed lattice. Each cell is a periodic stack of 200 to 350 atoms or so, and a charge's images are corrected for in a model of layered dielectrics. Each charge has the lowest form that a search found near that site with the charge kept at the defect. Where a level lies outside the stack's gap, one of its charges is only metastable, and may lie several eV over a form that gives its carrier to the bands. A layer's band edges are calculated apart, in the same functional on a k-mesh, and lined up by the potential at its inner atoms. They are the bulk material's, and lack a thin layer's confinement, though a monolayer's are those of the lone sheet. A crystal's have r²SCAN's shift from spin–orbit coupling, which nothing else has, and a glass's lie in the tails of its bands. Against 10 measured levels of dangling bonds at Si and SiC under SiO₂, HSE06 was 0.58 eV off on average (28% of the gap). That failed our check, as it did no better between like cases than predicting no change. On Si its +1/0 levels were on average 0.31 eV too low (28%), and its 0/−1 levels 0.13 eV too high (12%). On SiC those of a C adatom over a second-layer C, which may not be the measured centre, were 2.01 eV too high (62%). Against 46 measured levels of main-group defects in bulk crystals, placed in the middle of such stacks' channels, HSE06 gave a value for 43, and was 0.13 eV off on average (7% of the gap). That missed our marks, but beat predicting no change between like cases. Against 24 measured levels of transition metals placed likewise, HSE06 was 0.18 eV off on average (13% of the gap). That passed our check. Against 9 measured levels in insulators, which are less surely assigned, HSE06 gave a value for 7, and was 0.54 eV off on average (8% of the insulator's calculated gap), mostly too low. That missed our marks, but beat predicting no change between like cases. Against 36 measured valence offsets at insulators, HSE06 was 0.73 eV off on average (36% of their size), mostly too low. That missed our marks, but beat predicting no change between like cases. HSE06's isotropic hyperfine couplings were a median of 22% from 9 measured ones. That missed our marks, but beat predicting no change between like cases. On SiO₂ on squeezed Si(001): The disorder of so small a cell leaves a built-in field of about 0.5 V/nm in the film, in HSE06, which shifts its levels with depth."}, {"for": ["0%: a vacancy of Si, 7.6 Å into the Si from interface 1, Si(001) under SiO₂ (at Si64, which was bonded to four Si), from the valence edge of Si"], "about": "Plane-wave PAW DFT, with waves that fade out about a cutoff of 510 eV and end at 561, the one k-point (¼, ¼, ¼) and 0.01 eV of Gaussian smearing. The meta-GGA r²SCAN and the screened hybrid HSE06 each relaxed all the atoms, at a fixed lattice. Each cell is a periodic stack of 200 to 350 atoms or so, and a charge's images are corrected for in a model of layered dielectrics. Each charge has the lowest form that a search found near that site with the charge kept at the defect. Where a level lies outside the stack's gap, one of its charges is only metastable, and may lie several eV over a form that gives its carrier to the bands. A layer's band edges are calculated apart, in the same functional on a k-mesh, and lined up by the potential at its inner atoms. They are the bulk material's, and lack a thin layer's confinement, though a monolayer's are those of the lone sheet. A crystal's have r²SCAN's shift from spin–orbit coupling, which nothing else has, and a glass's lie in the tails of its bands. Against 10 measured levels of dangling bonds at Si and SiC under SiO₂, HSE06 was 0.58 eV off on average (28% of the gap). That failed our check, as it did no better between like cases than predicting no change. On Si its +1/0 levels were on average 0.31 eV too low (28%), and its 0/−1 levels 0.13 eV too high (12%). On SiC those of a C adatom over a second-layer C, which may not be the measured centre, were 2.01 eV too high (62%). Against 46 measured levels of main-group defects in bulk crystals, placed in the middle of such stacks' channels, HSE06 gave a value for 43, and was 0.13 eV off on average (7% of the gap). That missed our marks, but beat predicting no change between like cases. Against 24 measured levels of transition metals placed likewise, HSE06 was 0.18 eV off on average (13% of the gap). That passed our check. Against 9 measured levels in insulators, which are less surely assigned, HSE06 gave a value for 7, and was 0.54 eV off on average (8% of the insulator's calculated gap), mostly too low. That missed our marks, but beat predicting no change between like cases. Against 36 measured valence offsets at insulators, HSE06 was 0.73 eV off on average (36% of their size), mostly too low. That missed our marks, but beat predicting no change between like cases. HSE06's isotropic hyperfine couplings were a median of 22% from 9 measured ones. That missed our marks, but beat predicting no change between like cases. On SiO₂ on Si(001) (model 3): The disorder of so small a cell leaves a built-in field of about 0.5 V/nm in the film, in HSE06, which shifts its levels with depth."}, {"for": ["+1.5%: a vacancy of Si, 7.6 Å into the Si from interface 1, stretched Si(001) under SiO₂ (at Si64, which was bonded to four Si), from the valence edge of Si"], "about": "Plane-wave PAW DFT, with waves that fade out about a cutoff of 510 eV and end at 561, the one k-point (¼, ¼, ¼) and 0.01 eV of Gaussian smearing. The meta-GGA r²SCAN and the screened hybrid HSE06 each relaxed all the atoms, at a fixed lattice. Each cell is a periodic stack of 200 to 350 atoms or so, and a charge's images are corrected for in a model of layered dielectrics. Each charge has the lowest form that a search found near that site with the charge kept at the defect. Where a level lies outside the stack's gap, one of its charges is only metastable, and may lie several eV over a form that gives its carrier to the bands. A layer's band edges are calculated apart, in the same functional on a k-mesh, and lined up by the potential at its inner atoms. They are the bulk material's, and lack a thin layer's confinement, though a monolayer's are those of the lone sheet. A crystal's have r²SCAN's shift from spin–orbit coupling, which nothing else has, and a glass's lie in the tails of its bands. Against 10 measured levels of dangling bonds at Si and SiC under SiO₂, HSE06 was 0.58 eV off on average (28% of the gap). That failed our check, as it did no better between like cases than predicting no change. On Si its +1/0 levels were on average 0.31 eV too low (28%), and its 0/−1 levels 0.13 eV too high (12%). On SiC those of a C adatom over a second-layer C, which may not be the measured centre, were 2.01 eV too high (62%). Against 46 measured levels of main-group defects in bulk crystals, placed in the middle of such stacks' channels, HSE06 gave a value for 43, and was 0.13 eV off on average (7% of the gap). That missed our marks, but beat predicting no change between like cases. Against 24 measured levels of transition metals placed likewise, HSE06 was 0.18 eV off on average (13% of the gap). That passed our check. Against 9 measured levels in insulators, which are less surely assigned, HSE06 gave a value for 7, and was 0.54 eV off on average (8% of the insulator's calculated gap), mostly too low. That missed our marks, but beat predicting no change between like cases. Against 36 measured valence offsets at insulators, HSE06 was 0.73 eV off on average (36% of their size), mostly too low. That missed our marks, but beat predicting no change between like cases. HSE06's isotropic hyperfine couplings were a median of 22% from 9 measured ones. That missed our marks, but beat predicting no change between like cases. On SiO₂ on stretched Si(001): The disorder of so small a cell leaves a built-in field of about 0.5 V/nm in the film, in HSE06, which shifts its levels with depth."}], "members": [{"member": "-1.5%: a vacancy of Si, 7.7 Å into the Si from interface 1, squeezed Si(001) under SiO₂ (at Si64, which was bonded to four Si), from the valence edge of Si", "HSE06": 4.34, "HISS": 5.18, "r²SCAN": 3.94}, {"member": "0%: a vacancy of Si, 7.6 Å into the Si from interface 1, Si(001) under SiO₂ (at Si64, which was bonded to four Si), from the valence edge of Si", "HSE06": 4.67, "HISS": 5.39, "r²SCAN": 4.3}, {"member": "+1.5%: a vacancy of Si, 7.6 Å into the Si from interface 1, stretched Si(001) under SiO₂ (at Si64, which was bonded to four Si), from the valence edge of Si", "note": "In HSE06's charge −2 a neighbouring Si has moved into the vacant site and left its own, which makes another defect. So a level between such a charge and another joins two different defects.", "HSE06": 4.66, "HISS": 5.33, "r²SCAN": 4.28}], "agreement": {"margin": 0.05, "all methods": {"on_each_member's_sign": {"agree": 3, "disagree": 0}, "on_each_pair's_order": {"agree": 2, "disagree": 0, "too_close_to_tell": 1}}, "HISS against HSE06": {"on_each_member's_sign": {"agree": 3, "disagree": 0}, "on_each_pair's_order": {"agree": 2, "disagree": 0, "too_close_to_tell": 1}, "mean_difference": 0.743, "mean_absolute_difference_as_percent_of_the_mean_size": 16.3, "mean_absolute_difference_in_changes_between_members_as_percent_of_their_mean_size": 51.5}, "r²SCAN against HSE06": {"on_each_member's_sign": {"agree": 3, "disagree": 0}, "on_each_pair's_order": {"agree": 2, "disagree": 0, "too_close_to_tell": 1}, "mean_difference": -0.383, "mean_absolute_difference_as_percent_of_the_mean_size": 8.4, "mean_absolute_difference_in_changes_between_members_as_percent_of_their_mean_size": 9.1}}}, {"quantity": "the formation energy of charge −2, in eV, with atoms exchanged with their elements and the Fermi level at the valence edge that each member names", "methods_and_checks": [{"for": ["-1.5%: a vacancy of Si, 7.7 Å into the Si from interface 1, squeezed Si(001) under SiO₂ (at Si64, which was bonded to four Si), from the valence edge of Si"], "about": "Plane-wave PAW DFT, with waves that fade out about a cutoff of 510 eV and end at 561, the one k-point (¼, ¼, ¼) and 0.01 eV of Gaussian smearing. The meta-GGA r²SCAN and the screened hybrid HSE06 each relaxed all the atoms, at a fixed lattice. Each cell is a periodic stack of 200 to 350 atoms or so, and a charge's images are corrected for in a model of layered dielectrics. Each charge has the lowest form that a search found near that site with the charge kept at the defect. Where a level lies outside the stack's gap, one of its charges is only metastable, and may lie several eV over a form that gives its carrier to the bands. A layer's band edges are calculated apart, in the same functional on a k-mesh, and lined up by the potential at its inner atoms. They are the bulk material's, and lack a thin layer's confinement, though a monolayer's are those of the lone sheet. A crystal's have r²SCAN's shift from spin–orbit coupling, which nothing else has, and a glass's lie in the tails of its bands. Against 10 measured levels of dangling bonds at Si and SiC under SiO₂, HSE06 was 0.58 eV off on average (28% of the gap). That failed our check, as it did no better between like cases than predicting no change. On Si its +1/0 levels were on average 0.31 eV too low (28%), and its 0/−1 levels 0.13 eV too high (12%). On SiC those of a C adatom over a second-layer C, which may not be the measured centre, were 2.01 eV too high (62%). Against 46 measured levels of main-group defects in bulk crystals, placed in the middle of such stacks' channels, HSE06 gave a value for 43, and was 0.13 eV off on average (7% of the gap). That missed our marks, but beat predicting no change between like cases. Against 24 measured levels of transition metals placed likewise, HSE06 was 0.18 eV off on average (13% of the gap). That passed our check. Against 9 measured levels in insulators, which are less surely assigned, HSE06 gave a value for 7, and was 0.54 eV off on average (8% of the insulator's calculated gap), mostly too low. That missed our marks, but beat predicting no change between like cases. Against 36 measured valence offsets at insulators, HSE06 was 0.73 eV off on average (36% of their size), mostly too low. That missed our marks, but beat predicting no change between like cases. HSE06's isotropic hyperfine couplings were a median of 22% from 9 measured ones. That missed our marks, but beat predicting no change between like cases. On SiO₂ on squeezed Si(001): The disorder of so small a cell leaves a built-in field of about 0.5 V/nm in the film, in HSE06, which shifts its levels with depth."}, {"for": ["0%: a vacancy of Si, 7.6 Å into the Si from interface 1, Si(001) under SiO₂ (at Si64, which was bonded to four Si), from the valence edge of Si"], "about": "Plane-wave PAW DFT, with waves that fade out about a cutoff of 510 eV and end at 561, the one k-point (¼, ¼, ¼) and 0.01 eV of Gaussian smearing. The meta-GGA r²SCAN and the screened hybrid HSE06 each relaxed all the atoms, at a fixed lattice. Each cell is a periodic stack of 200 to 350 atoms or so, and a charge's images are corrected for in a model of layered dielectrics. Each charge has the lowest form that a search found near that site with the charge kept at the defect. Where a level lies outside the stack's gap, one of its charges is only metastable, and may lie several eV over a form that gives its carrier to the bands. A layer's band edges are calculated apart, in the same functional on a k-mesh, and lined up by the potential at its inner atoms. They are the bulk material's, and lack a thin layer's confinement, though a monolayer's are those of the lone sheet. A crystal's have r²SCAN's shift from spin–orbit coupling, which nothing else has, and a glass's lie in the tails of its bands. Against 10 measured levels of dangling bonds at Si and SiC under SiO₂, HSE06 was 0.58 eV off on average (28% of the gap). That failed our check, as it did no better between like cases than predicting no change. On Si its +1/0 levels were on average 0.31 eV too low (28%), and its 0/−1 levels 0.13 eV too high (12%). On SiC those of a C adatom over a second-layer C, which may not be the measured centre, were 2.01 eV too high (62%). Against 46 measured levels of main-group defects in bulk crystals, placed in the middle of such stacks' channels, HSE06 gave a value for 43, and was 0.13 eV off on average (7% of the gap). That missed our marks, but beat predicting no change between like cases. Against 24 measured levels of transition metals placed likewise, HSE06 was 0.18 eV off on average (13% of the gap). That passed our check. Against 9 measured levels in insulators, which are less surely assigned, HSE06 gave a value for 7, and was 0.54 eV off on average (8% of the insulator's calculated gap), mostly too low. That missed our marks, but beat predicting no change between like cases. Against 36 measured valence offsets at insulators, HSE06 was 0.73 eV off on average (36% of their size), mostly too low. That missed our marks, but beat predicting no change between like cases. HSE06's isotropic hyperfine couplings were a median of 22% from 9 measured ones. That missed our marks, but beat predicting no change between like cases. On SiO₂ on Si(001) (model 3): The disorder of so small a cell leaves a built-in field of about 0.5 V/nm in the film, in HSE06, which shifts its levels with depth."}, {"for": ["+1.5%: a vacancy of Si, 7.6 Å into the Si from interface 1, stretched Si(001) under SiO₂ (at Si64, which was bonded to four Si), from the valence edge of Si"], "about": "Plane-wave PAW DFT, with waves that fade out about a cutoff of 510 eV and end at 561, the one k-point (¼, ¼, ¼) and 0.01 eV of Gaussian smearing. The meta-GGA r²SCAN and the screened hybrid HSE06 each relaxed all the atoms, at a fixed lattice. Each cell is a periodic stack of 200 to 350 atoms or so, and a charge's images are corrected for in a model of layered dielectrics. Each charge has the lowest form that a search found near that site with the charge kept at the defect. Where a level lies outside the stack's gap, one of its charges is only metastable, and may lie several eV over a form that gives its carrier to the bands. A layer's band edges are calculated apart, in the same functional on a k-mesh, and lined up by the potential at its inner atoms. They are the bulk material's, and lack a thin layer's confinement, though a monolayer's are those of the lone sheet. A crystal's have r²SCAN's shift from spin–orbit coupling, which nothing else has, and a glass's lie in the tails of its bands. Against 10 measured levels of dangling bonds at Si and SiC under SiO₂, HSE06 was 0.58 eV off on average (28% of the gap). That failed our check, as it did no better between like cases than predicting no change. On Si its +1/0 levels were on average 0.31 eV too low (28%), and its 0/−1 levels 0.13 eV too high (12%). On SiC those of a C adatom over a second-layer C, which may not be the measured centre, were 2.01 eV too high (62%). Against 46 measured levels of main-group defects in bulk crystals, placed in the middle of such stacks' channels, HSE06 gave a value for 43, and was 0.13 eV off on average (7% of the gap). That missed our marks, but beat predicting no change between like cases. Against 24 measured levels of transition metals placed likewise, HSE06 was 0.18 eV off on average (13% of the gap). That passed our check. Against 9 measured levels in insulators, which are less surely assigned, HSE06 gave a value for 7, and was 0.54 eV off on average (8% of the insulator's calculated gap), mostly too low. That missed our marks, but beat predicting no change between like cases. Against 36 measured valence offsets at insulators, HSE06 was 0.73 eV off on average (36% of their size), mostly too low. That missed our marks, but beat predicting no change between like cases. HSE06's isotropic hyperfine couplings were a median of 22% from 9 measured ones. That missed our marks, but beat predicting no change between like cases. On SiO₂ on stretched Si(001): The disorder of so small a cell leaves a built-in field of about 0.5 V/nm in the film, in HSE06, which shifts its levels with depth."}], "members": [{"member": "-1.5%: a vacancy of Si, 7.7 Å into the Si from interface 1, squeezed Si(001) under SiO₂ (at Si64, which was bonded to four Si), from the valence edge of Si", "HSE06": 5.15, "HISS": 6.24, "r²SCAN": 4.58}, {"member": "0%: a vacancy of Si, 7.6 Å into the Si from interface 1, Si(001) under SiO₂ (at Si64, which was bonded to four Si), from the valence edge of Si", "HSE06": 5.62, "HISS": 6.7, "r²SCAN": 5.04}, {"member": "+1.5%: a vacancy of Si, 7.6 Å into the Si from interface 1, stretched Si(001) under SiO₂ (at Si64, which was bonded to four Si), from the valence edge of Si", "note": "In HSE06's charge −2 a neighbouring Si has moved into the vacant site and left its own, which makes another defect. So a level between such a charge and another joins two different defects.", "HSE06": 5.6, "HISS": 6.64, "r²SCAN": 5.04}], "agreement": {"margin": 0.05, "all methods": {"on_each_member's_sign": {"agree": 3, "disagree": 0}, "on_each_pair's_order": {"agree": 2, "disagree": 0, "too_close_to_tell": 1}}, "HISS against HSE06": {"on_each_member's_sign": {"agree": 3, "disagree": 0}, "on_each_pair's_order": {"agree": 2, "disagree": 0, "too_close_to_tell": 1}, "mean_difference": 1.07, "mean_absolute_difference_as_percent_of_the_mean_size": 19.6, "mean_absolute_difference_in_changes_between_members_as_percent_of_their_mean_size": 10.6}, "r²SCAN against HSE06": {"on_each_member's_sign": {"agree": 3, "disagree": 0}, "on_each_pair's_order": {"agree": 2, "disagree": 0, "too_close_to_tell": 1}, "mean_difference": -0.57, "mean_absolute_difference_as_percent_of_the_mean_size": 10.4, "mean_absolute_difference_in_changes_between_members_as_percent_of_their_mean_size": 4.3}}}]}